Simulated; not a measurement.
{"defect": "a dangling bond on Si, backed by two O and one Si", "passivant": "NH₂", "place": "1.4 Å into the amorphous SiO₂ from interface 1, Si(110) under SiO₂", "stack": "SiO₂ on Si(110)", "series": ["one dangling bond's passivants (at H123, a dangling bond on Si, backed by two O and one Si) in a stack of SiO₂ on Si(110), by the passivant", "NH₂ on the dangling bonds in a stack of SiO₂ on Si(110)", "NH₂, at the dangling bond that H123 leaves in a stack of SiO₂ on Si(110), and in stacks of the same bonding, by the channel's share of Ge"], "model": "The clean cell has 231 atoms and is 10.9 × 11.5 Å in the plane. It repeats 19 Å of Si and 12 Å of amorphous SiO₂, with no vacuum. In the plane the Si has r²SCAN's lattice constant (a = 5.444 Å). The film is one small, fully bonded network of about 2.3 g/cm³, which stands in for the glass. The channel's atoms with one, two and three bonds to O number 10, 1 and 0 at interface 1, and 10, 0 and 0 at interface 2. The cell is one of 48 networks that were annealed by switching bonds under a model of springs, with six H atoms on chosen sorts of site. The learned potential PET-MAD relaxed the lowest, and r²SCAN chose among eight for a low energy, a clean gap, a small field in the channel and a usual density. The cell was aged until 47 anneals and pushes with PET-MAD proposed nothing that r²SCAN put 0.01 eV lower. r²SCAN then relaxed its atoms and its period. A real interface has many local structures, and this is only one.", "method": "Plane-wave PAW DFT in our DFT code, with waves that fade out about a cutoff of 510 eV and end at 561, the one k-point (¼, ¼, ¼) and 0.01 eV of Gaussian smearing. The meta-GGA r²SCAN and the screened hybrid HSE06 each relaxed all the atoms, at a fixed lattice. The learned potential PET-MAD, which knows no charge, relaxed 12 starts of the bare defect and 62 with the passivant, and proposed their forms. Rough neutral single points, and then the relaxed states' orbitals, suggested which charges could be stable with the Fermi level between about -1.6 and 2.7 eV on HSE06's scale below. No charge past ±4 was tried, nor past ±2 in a cell that differs from the clean one only by an O atom or an added H. r²SCAN relaxed the likeliest forms, and any that were built by rule, with the charge +1, 0 or −1 when bare and 0 with the passivant. In each charge that the passivated one held, it also relaxed any new form among the lowest two that another learned potential found from those forms and 32 or more distortions. For the passivated defect that search had two rounds, whose starts and forms are counted together, repeats included. The second had more and other distortions, and handed up to twice as many forms to r²SCAN. HSE06 relaxed the lowest of them, and further starts. Each charge's lowest state was then solved again with a free spin and a search for lower electronic states. A charge counts only if it stays at the defect, and its periodic images are removed by this study's own solution of Komsa and Pasquarello's model for layered dielectrics. The single points are only of the charges that HSE06 holds. So small a cell can't show a shallow level. A layer's band edges are calculated apart, in the same functional on a k-mesh, and lined up by the potential at its inner atoms. They are the bulk material's, and lack a thin layer's confinement, though a monolayer's are those of the lone sheet. A crystal's have r²SCAN's shift from spin–orbit coupling, which nothing else has, and a glass's lie in the tails of its bands. No energy has vibrations or temperature.", "known_errors": "Against 10 measured activation energies of H₂'s reaction with dangling bonds and of the H's loss, with zero-point terms, HSE06 was 0.35 eV off on average (16% of their size). That missed our marks, but beat predicting no change between like cases. The others' mean misses were: HISS 0.36 eV (17%), r²SCAN 0.39 eV (18%). At the Si and Ge of a channel, its barriers counted from H₂ in the gas were on average 0.33 eV too low (21%), and its energies to free an H atom 0.48 eV too high (18%). Some of the measured barriers count from H₂ dissolved in the oxide, which could move that first error by 0.1 eV (6%) either way. Those are all in Si, SiGe, SiC or SiO₂, and no other material's, passivant's or step's energy was checked. r²SCAN's anharmonic X–H stretches were on average 2.6% from 12 measured ones, some of them on free surfaces. That failed our check, as it did no better between like cases than predicting no change. Against 10 measured levels of dangling bonds at Si and SiC under SiO₂, HSE06 was 0.58 eV off on average (28% of the gap). That failed our check, as it did no better between like cases than predicting no change. On Si its +1/0 levels were on average 0.31 eV too low (28%), and its 0/−1 levels 0.13 eV too high (12%). On SiC those of a C adatom over a second-layer C, which may not be the measured centre, were 2.01 eV too high (62%). Against 46 measured levels of main-group defects in bulk crystals, placed in the middle of such stacks' channels, HSE06 gave a value for 43, and was 0.13 eV off on average (7% of the gap). That missed our marks, but beat predicting no change between like cases. Against 24 measured levels of transition metals placed likewise, HSE06 was 0.18 eV off on average (13% of the gap). That passed our check. Against 9 measured levels in insulators, which are less surely assigned, HSE06 gave a value for 7, and was 0.54 eV off on average (8% of the insulator's calculated gap), mostly too low. That missed our marks, but beat predicting no change between like cases. Against 36 measured valence offsets at insulators, HSE06 was 0.73 eV off on average (36% of their size), mostly too low. That missed our marks, but beat predicting no change between like cases. HSE06's isotropic hyperfine couplings were a median of 22% from 9 measured ones. That missed our marks, but beat predicting no change between like cases. This stack's HSE06 barrier for holes from Si into amorphous SiO₂, as a mean over its interfaces, is 0.91 eV (20%) under the median of 4 laboratories' measurements. This stack's HSE06 barrier for electrons from the valence edge of Si into amorphous SiO₂, as a mean over its interfaces, is 0.33 eV (8%) under the median of 2 laboratories' measurements. A 4×4 k-mesh moved r²SCAN's formation energies of seven defects by up to 0.03 eV (about 1%) in a stack on Si that is 12 Å wide, and a Si vacancy's by 0.18 eV (about 5%) in one of 11 Å. The search for forms had one round unless the method says two, and it can miss a lower one, above all in a glass. After one round, a harder search put some charge over 0.1 eV lower in r²SCAN in 18 of 70 random defects, by 0.55 eV on average (19% of those formation energies) and up to 1.3. After two, a third round did so in 8 of 50 others, by 0.47 eV on average (23% of those formation energies) and up to 1.0. A state with fewer than two unpaired electrons had our DFT code's light search for lower electronic states, and its standard one lowered none of 180 such states. In 139 defects, VASP's r²SCAN levels on the same structures differed by 0.02 eV on average (0.8% of the first layer's HSE06 gap). In 73 cases drawn at random, a wider search from another seed found a passivated form over 0.1 eV lower in r²SCAN for 21, by up to 3.44 eV (74% of its binding energy). In 69 cases, VASP's r²SCAN binding energy on the same structures differed by 0.03 eV on average (0.5%).", "notes": ["The stack was built round an H atom at this site, so a larger passivant may have less room than one that was there as the insulator grew.", "In each charge the search preferred forms in which the passivant stays as a cap on that atom. One with other bonds can be lower.", "Bare: The defect may have further levels in its own layer's wider gap, since a charge whose orbital lies in the bands of Si can't be kept on it here.", "Bare: At a level outside the gap of Si, one of the two charges would in time give its carrier to those bands. It stays at the defect here, since this thin cell's gap is wider or its own atoms hold it.", "With the passivant: No other charge was run, as no form had an orbital at the defect that could take one in that range. This cell can't show a shallow level.", "With the passivant: The defect may have further levels in its own layer's wider gap, since a charge whose orbital lies in the bands of Si can't be kept on it here."], "conventions": "Edges, levels and orbitals count from each functional's own valence edge of Si, where that layer comes nearest to the bare defect. A built-in field makes that edge vary with depth, which moves any energy that changes the charge. A binding energy is what it takes to remove the passivant, and a reaction energy is negative where passivation gives energy off. An energy at an edge or at mid-gap has the Fermi level there in Si, and each defect in its lowest held charge. Atoms keep their numbers in the clean stack, added ones follow those, and z runs across the layers. Each near atom is at its periodic image nearest the defect, so a bond may cross the cell's edge. An IAO charge is an atom's charge in our DFT code's intrinsic atomic orbitals.", "band_edges_eV": {"HSE06": {"Si": {"valence": 0.0, "conduction": 1.13}, "amorphous SiO₂": {"valence": -3.53, "conduction": 3.94}}, "HISS": {"Si": {"valence": 0.0, "conduction": 1.41}, "amorphous SiO₂": {"valence": -4.02, "conduction": 4.53}}, "TASK": {"Si": {"valence": 0.0, "conduction": 1.0}, "amorphous SiO₂": {"valence": -3.3, "conduction": 5.2}}, "r²SCAN": {"Si": {"valence": 0.0, "conduction": 0.76}, "amorphous SiO₂": {"valence": -2.95, "conduction": 3.41}}, "G₀W₀ from HSE06, in the bulk crystal, on HSE06's scale, with no like correction to the defect's levels": {"known_error": "G₀W₀'s edges aren't shown to be better than the hybrids'. It has no vertex terms or vibrations, its gap of Si is 1.41 eV, or 26% over the 1.12 measured at room temperature, and a start from r²SCAN made seven crystals' gaps 6 to 15% narrower.", "Si": {"valence": -0.55, "conduction": 0.86}}}, "binding_energy_eV": {"against a free NH₂ radical": {"with both in charge 0": {"HSE06": 4.34, "HISS": 4.47, "r²SCAN": 4.41}, "at the valence edge": {"HSE06": 3.72, "HISS": 3.7, "r²SCAN": 4.12}, "at mid-gap": {"HSE06": 4.28, "HISS": 4.4, "r²SCAN": 4.41}, "at the conduction edge": {"HSE06": 4.34, "HISS": 4.47, "r²SCAN": 4.41}}}, "reaction_energy_at_mid-gap_eV": {"exchanging atoms with N₂ molecules and H₂ molecules": {"HSE06": -2.8, "HISS": -3.05, "r²SCAN": -2.92}, "from NH₃, giving off 1/2 H₂": {"HSE06": -1.69, "HISS": -1.82, "r²SCAN": -1.93}}, "effect on the gap of Si": {"bare, it has a deep level in the gap; with the passivant, it is neutral across the gap": ["HSE06", "HISS", "r²SCAN"]}, "lowest_held_charges_as_the_Fermi_level_rises_through_that_gap": {"bare": {"HSE06": ["+1", "0"], "HISS": ["+1", "0"], "TASK": ["+1", "0"], "r²SCAN": ["+1", "0"]}, "passivated": {"HSE06": ["0"], "HISS": ["0"], "r²SCAN": ["0"]}}, "charge_transition_levels_eV": {"bare": {"+1/0": {"HSE06": 0.62, "HISS": 0.77, "TASK": 0.24, "r²SCAN": 0.29}, "0/−1": {"HSE06": 1.54, "HISS": 1.91, "TASK": 1.44, "r²SCAN": 1.25}}, "passivated": "No deep level was found."}, "agreement_of_the_functionals": {"spread_of_the_binding_energy_at_mid-gap": "0.13 eV, or 3% of HSE06's binding energy", "all_give_the_reaction_with_the_elements_one_sign": true, "all_give_one_effect_on_the_gap": true}, "bare_at_mid-gap_in_HSE06": [{"charge": "+1", "net_spin_moment_mu_B": 0, "atoms": [{"atom": "Si122", "bonds_angstrom": {"O228": 1.576, "O189": 1.584, "Si113": 2.294}, "bond_angles_degrees": [116.7, 119.7, 123.3], "iao_charge": 1.4, "iao_charge_in_the_clean_stack": 1.2}], "largest_move_of_a_host_atom_angstrom": {"within 5 Å": 0.57, "beyond": 0.2}, "localised_orbitals": [{"eV": 1.14, "spin": "both", "filling": 0.0, "share_on_the_near_atoms": 0.68, "largest_shares": {"Si122": 0.33, "Si113": 0.08, "Si105": 0.06}}], "included_correction_for_periodic_images_eV": 0.07}], "passivated_in_HSE06": [{"charge": "0", "net_spin_moment_mu_B": 0, "atoms": [{"atom": "N232", "bonds_angstrom": {"H233": 1.009, "H234": 1.012, "Si122": 1.703}, "bond_angles_degrees": [109.0, 112.5, 113.2], "iao_charge": -0.94}, {"atom": "H233", "bonds_angstrom": {"N232": 1.009}, "iao_charge": 0.3}, {"atom": "H234", "bonds_angstrom": {"N232": 1.012}, "iao_charge": 0.31}, {"atom": "Si122", "bonds_angstrom": {"O228": 1.613, "O189": 1.62, "N232": 1.703, "Si113": 2.327}, "bond_angles_degrees": [101.0, 106.9, 107.7, 111.5, 113.9, 114.7], "iao_charge": 1.45, "iao_charge_in_the_clean_stack": 1.2}], "new_bonds_angstrom": {"Si122–N232": 1.7, "N232–H233": 1.01, "N232–H234": 1.01}, "largest_move_of_a_host_atom_angstrom": {"within 5 Å": 0.11, "beyond": 0.06}, "included_correction_for_periodic_images_eV": 0.0, "near_atoms_angstrom": {"N232": [-0.12, -0.01, 0.29], "H233": [-0.62, 0.85, 0.09], "H234": [-0.7, -0.8, 0.01], "Si122": [1.44, -0.04, -0.39], "O228": [2.18, 1.31, 0.08], "O189": [2.17, -1.4, 0.1], "Si113": [0.92, 0.02, -2.66], "O193": [-1.27, 2.22, -1.33], "O202": [-0.61, -1.88, 2.23], "O205": [-1.16, -2.44, -1.51], "Si130": [-1.64, -0.69, 2.63], "O175": [-2.77, -0.74, 1.44], "O163": [-1.37, 0.91, 2.84], "Si118": [-0.36, 2.03, -2.71], "Si117": [-0.26, -2.01, -2.85], "O207": [-3.11, 1.74, 0.42], "Si142": [-3.67, 0.22, 0.48], "Si155": [-2.39, 2.92, -0.41], "O176": [-3.71, -0.3, -1.05], "Si154": [2.88, 2.71, -0.31], "Si157": [3.02, -2.65, -0.45], "O166": [-1.56, -3.81, 0.63], "O177": [-1.73, 3.93, 0.67]}}], "hydrogen's_vibrations_in_r²SCAN": {"charge": "0", "stretches_with_only_that_bond's_atoms_moving_per_cm": [{"bond": "N232–H234", "length_angstrom": 1.014, "with_H": {"harmonic": 3524, "anharmonic_fundamental": 3376}, "with_D": {"harmonic": 2575, "anharmonic_fundamental": 2495}}]}, "run_times": ["r²SCAN relaxation in our DFT code, 15 runs (230 to 233 atoms): 48 to 290 s each on 16 vCPUs (AMD EPYC, AMD EPYC 9755, Intel Xeon, Intel Xeon 6975P-C).", "search of the defect's forms with the learned potential PET-MAD, 3 runs (230 to 233 atoms): 171 to 753 s each on 16 vCPUs (AMD EPYC).", "r²SCAN single point with a search for lower states in our DFT code, 5 runs (230 to 233 atoms): 84 to 151 s each on 16 vCPUs (AMD EPYC).", "r²SCAN rough single points on the proposed forms in our DFT code, 3 runs (230 to 233 atoms): 53 to 197 s each on 16 vCPUs (AMD EPYC, Intel Xeon, Intel Xeon 6975P-C).", "HSE06 relaxation in our DFT code, 5 runs (230 to 233 atoms): 184 to 551 s each on 16 vCPUs (AMD EPYC, Intel Xeon).", "HSE06 single point with a search for lower states in our DFT code (231 atoms): 36 s on one H100.", "HSE06 relaxation in our DFT code (230 atoms): 28 s on one H200.", "HSE06 single point with a search for lower states in our DFT code, 3 runs (230 atoms): 28 to 47 s each on one H200.", "HISS single point with a search for lower states in our DFT code, 3 runs (230 atoms): 53 to 62 s each on one H200.", "HISS single point with a search for lower states in our DFT code (231 atoms): 59 s on one H100.", "TASK single point with a search for lower states in our DFT code, 4 runs (230 to 231 atoms): 85 to 161 s each on 16 vCPUs (AMD EPYC).", "relaxations with a learned potential, and not DFT, 2 runs (233 atoms): 7 to 15 s each on one shared H100.", "HSE06 single point with a search for lower states in our DFT code (233 atoms): 723 s on 32 vCPUs (Intel Xeon).", "HISS single point with a search for lower states in our DFT code (233 atoms): 614 s on 32 vCPUs (Intel Xeon).", "r²SCAN displacements of hydrogen in our DFT code (233 atoms): 855 s on 16 vCPUs (Intel Xeon)."]}